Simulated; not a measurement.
{"formula": "PbBr2", "space_group": "Pnma", "property": "relaxed structure and ground state", "method": {"name": "SCAN", "program": "VASP 6.6.1", "in_general": "The crystal is relaxed with density functional theory in VASP, a plane-wave PAW code, using SCAN, a meta-GGA functional, with spin. DFT starts from a learned potential's guess (PET-MAD or PET-OMat) where that lies near the starting structure, and from the starting structure too where the guess goes far. A few collinear magnetic orders are tried wherever a moment survives, and the relaxation keeps the starting symmetry unless such an order lowers it. All this is at 0 K, for perfectly ordered crystals, without zero-point energy, spin–orbit coupling, a Hubbard U or long-range dispersion forces. VASP gives the energies, forces and stresses, and our own optimiser moves the atoms and the cell, with the stress corrected for the finite cutoff.", "caveats": ["Spin–orbit coupling, which is left out, may narrow this gap. In our tests on 186 insulators with lead, pooled over methods from PBE and r²SCAN to hybrids and G₀W₀, it took 0.3 eV off the gap in the median, and up to 1.4."]}, "values": {"volume_Å3_per_atom": 31.06, "density_g_per_cm3": 6.54, "formation_energy_eV_per_atom": -0.961, "band_gap_eV": 3.4, "least_direct_gap_eV": 3.53, "magnetic_order": "none"}, "structure": {"cell": {"a": 8.114, "b": 4.713, "c": 9.746}, "sites": [["Pb", "4c", 0.2328, 0.25, 0.0822], ["Br", "4c", 0.0132, 0.25, 0.8419], ["Br", "4c", 0.1417, 0.25, 0.4174]], "relaxed_in": "SCAN", "starting_structure": "a measured one from the Crystallography Open Database", "before_relaxation": {"space_group": "Pnma", "cell": {"a": 8.068, "b": 4.767, "c": 9.466}, "sites": [["Pb", "4c", 0.235, 0.25, 0.087], ["Br", "4c", 0.02, 0.25, 0.83], ["Br", "4c", 0.14, 0.25, 0.43]]}}, "measured": ["Measured at an unlisted temperature: a = 8.068 Å, b = 4.767 Å and c = 9.466 Å (Wyckoff, Crystal Structures, volume 1, 1963; COD 9009196). The relaxed volume is 2.4% larger. In the measured cell, the relaxed fractional coordinates put every atom within 0.13 Å of its measured place."], "notes_on_the_results": {"notes": ["Relaxed PbBr₂: space group Pnma, 12 atoms in the primitive cell, 31.06 Å³ per atom, 6.54 g/cm³", "Neighbours: Pb has 7 Br at 2.94 to 3.35 Å. Br1 has 3 Pb (1 at 2.94 and 2 at 3.18 Å). Br2 has 4 Pb (2 at 3.03, 1 at 3.32 and 1 at 3.35 Å).", "Formation energy: −0.961 eV per atom, from fcc Pb (space group Fm-3m) and solid Br₂ (space group Cmce).", "Magnetism: no moments survive from a start with parallel spins.", "Band gap (SCAN): 3.40 eV, indirect, from a point near k = (0.45, 0.41, 0.01) to a point near k = (0.43, 0, 0.41). The least direct gap is 3.53 eV, at a point near k = (0.36, 0, 0.4). Spin–orbit coupling, which is left out, may narrow this gap. In our tests on 186 insulators with lead, pooled over methods from PBE and r²SCAN to hybrids and G₀W₀, it took 0.3 eV off the gap in the median, and up to 1.4. Here k is in the reciprocal axes of the conventional cell."]}, "run_times": {"this_calculation": ["VASP, SCAN single point (12 atoms, 16 k-points, spin-polarised, light settings): 6.3 min on 4 vCPUs (Intel Xeon).", "The learned potential PET-OMat, finite-difference Hessian to precondition DFT's relaxation, 2 runs (12 atoms): 8 to 9 s each on 4 vCPUs (AMD EPYC).", "VASP, SCAN relaxation, 2 runs (12 atoms): 3.5 min (60 k-points, 3 steps) and 5.1 min (16 k-points, 7 steps) on 16 vCPUs (Intel Xeon).", "VASP, SCAN single point with band energies (12 atoms, 45 k-points, bands at 142 k-points): 13 min on 16 vCPUs (Intel Xeon).", "Together these used 6.2 vCPU-hours."]}}